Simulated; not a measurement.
{"formula": "CoNi3Rh", "space_group": "C2/c", "property": "relaxed structure and formation energy", "method": {"name": "r²SCAN", "program": "dft", "known_error": "On magnetic metals in our tests, it missed measured formation enthalpies by 0.08 eV per atom and volumes by 2% on average. Its competing phases and elements may have used any of our builds. Put on one zero, their energies agreed within 0.13 meV per atom in nine of ten, but about one magnetic run in fifty ended in another state."}, "notes": ["A learned potential took the relaxation's first steps, and DFT finished it. No distortion of lower symmetry was looked for, except any that an order of spins or orbitals brings, so the crystal may be unstable against one.", "The hull is built from a list of measured and predicted phases of these elements, in the same method. Most of those were relaxed by a learned potential and then loosely by DFT, which in a few left the potential's cell as it was.", "In our tests the cohesive energies of 22 transition metals missed by 0.4 eV per atom on average, and a compound carries its elements' errors in proportion.", "The states at the Fermi level are averaged over about 0.1 eV.", "A label such as Ni1 counts that element's sites, in the structure's order.", "The formation energy is relative to ferromagnetic fcc Co (lower in r²SCAN than its usual form), ferromagnetic fcc Ni and fcc Rh.", "Our list of phases has no other structure of this formula, so none was compared.", "r²SCAN puts the magnetic metals Cr, Fe and Co too low in energy beside many of their compounds, so one that has been made can seem unstable, most of all where that element is among its competing phases. In our tests, the formation energies of CoSb, Co₂P, Zr₂Co, HfCo₂, FeGe, FeSi and Cr₃Si lay about 0.1 to 0.2 eV per atom above measured ones, but those of Pt's alloys with Cr or Fe (CrPt₃, FePt, FePt₃ and Fe₃Pt) lay about as far below.", "The calculation leaves out spin–orbit coupling, which is strong on Rh, and can change or remove the moments, and with them the order and any gap.", "r²SCAN can give a metal moments that are too large, or that the real one lacks, and can choose the wrong order."], "values": {"formation_energy_eV_per_atom": 0.002, "energy_above_hull_meV_per_atom": 14, "cohesive_energy_eV_per_atom": 4.82, "band_gap_eV": 0.0, "states_at_fermi_level_per_eV_per_atom": 0.95, "unenhanced_sommerfeld_coefficient_mJ_per_K2_per_mol_of_atoms": 2.25, "density_g_per_cm3": 9.88, "volume_Å3_per_atom": 11.36, "magnetic_order": "ferromagnetic", "kind_of_order_is_decided_in_this_method": true, "net_moment_μB_per_formula_unit": 5.04, "dimensions_of_bonding": 3, "is_polar": false, "nearest_neighbours_Å": {"Co–Ni": 2.48, "Ni–Ni": 2.48, "Co–Rh": 2.51}, "neighbours": {"Co": "8 Ni at 2.48 to 2.57 Å, 3 Rh (1 at 2.51, 1 at 2.52 and 1 at 2.54 Å) and 1 Co at 2.54 Å [cuboctahedron]", "Ni1": "7 Ni at 2.48 to 2.58 Å, 2 Co at 2.48 and 2.55 Å and 3 Rh (1 at 2.53 and 2 at 2.54 Å) [cuboctahedron]", "Ni2": "5 Ni at 2.48 to 2.54 Å, 4 Co (1 at 2.48, 1 at 2.49 and 2 at 2.57 Å) and 3 Rh at 2.53 Å [cuboctahedron]", "Ni3": "7 Ni at 2.49 to 2.58 Å, 2 Co at 2.49 and 2.50 Å and 3 Rh (1 at 2.53 and 2 at 2.54 Å) [cuboctahedron]", "Rh1": "2 Co at 2.52 Å and 10 Ni (6 at 2.53 and 4 at 2.54 Å) [cuboctahedron]", "Rh2": "4 Co (2 at 2.51 and 2 at 2.54 Å) and 8 Ni (4 at 2.53 and 4 at 2.54 Å) [cuboctahedron]"}, "shortest_distances_of_other_pairs_Å": {"Rh–Rh": 3.51}, "lowest_mixture_of_other_formulas": [{"formula": "CoNi8", "space_group": "I4/mmm", "share_of_atoms": 0.383, "formation_energy_eV_per_atom": -0.007, "structure_is_from": "Alexandria"}, {"formula": "Ni4Rh", "space_group": "I4/m", "share_of_atoms": 0.325, "formation_energy_eV_per_atom": -0.002, "structure_is_from": "Alexandria"}, {"formula": "Co7Rh6", "space_group": "R-3m", "share_of_atoms": 0.292, "formation_energy_eV_per_atom": -0.029, "structure_is_from": "our own calculations"}], "energy_above_that_mixture_meV_per_atom": 14}, "structure": {"cell": {"a": 11.305, "b": 7.06, "c": 8.006, "beta": 134.67}, "sites": [["Co", "8f", 0.1029, 0.124, 0.1526], ["Ni", "8f", 0.1032, 0.375, 0.6503], ["Ni", "8f", 0.2019, 0.125, 0.5555], ["Ni", "8f", 0.2015, 0.3749, 0.0528], ["Rh", "4e", 0, 0.3732, 0.25], ["Rh", "4e", 0, 0.8765, 0.25]], "relaxed_in": "r²SCAN", "before_relaxation": {"source": "a calculated one from the Alexandria database", "space_group": "C2/c", "cell": {"a": 11.399, "b": 7.18, "c": 8.071, "beta": 134.79}, "sites": [["Co", "8f", 0.1027, 0.1247, 0.1524], ["Ni", "8f", 0.1042, 0.3746, 0.6512], ["Ni", "8f", 0.2003, 0.1248, 0.5537], ["Ni", "8f", 0.2012, 0.3748, 0.0536], ["Rh", "4e", 0, 0.3745, 0.25], ["Rh", "4e", 0, 0.8756, 0.25]]}}, "run_times": {"relaxation_and_ground_state": ["The learned potential PET-OMat, first guess at the structure, which DFT may not use (20 atoms): 9 s on 4 vCPUs (AMD EPYC).", "r²SCAN single point (20 atoms, 45 k-points, spin-polarised): 82 s on 4 vCPUs (Intel Xeon).", "r²SCAN single point, 46 runs: from 20 s (20 atoms, 192 k-points, light settings) to 4.9 min (20 atoms, 384 k-points, spin-polarised) on 16 vCPUs (Intel Xeon), summing to 59 min.", "r²SCAN relaxation, 3 runs (20 atoms, 192 k-points, spin-polarised, 6 steps): 2.2 to 5.0 min each on 16 vCPUs (Intel Xeon), summing to 11 min.", "r²SCAN single point, with its SCF unconverged, 4 runs (20 atoms, 192 k-points, spin-polarised, light settings): 11 to 13 min each on 16 vCPUs (Intel Xeon), summing to 49 min.", "r²SCAN single point, 4 runs (20 atoms, 192 k-points, spin-polarised, light settings): 7.4 to 16 min each on 32 vCPUs (Intel Xeon), summing to 48 min.", "r²SCAN single point, 2 runs (20 atoms, 192 k-points, spin-polarised, light settings): 4.4 to 6.1 min each on 16 vCPUs.", "r²SCAN single point with band energies, 2 runs (20 atoms, 360 k-points, bands at 121 k-points, spin-polarised): 62 to 76 s each on 16 vCPUs.", "Together these used 61 vCPU-hours."]}}